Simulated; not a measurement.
{"formula": "PdAu4In2", "space_group": "Cmmm", "property": "surface energy and work function", "of": {"face": "(1 1 0)", "termination": "half a plane of Au, with AuIn at 1.40 Å beneath it as cut"}, "method": {"name": "r²SCAN on a slab", "program": "dft", "known_error": "In our r²SCAN tests, work functions were 0.2 eV too low on average and up to 0.7 (37 faces of 16 crystals), and five elements' mean surface energies within 21% of measurement; compounds' are untested."}, "notes": ["The surface stress is rough: in our test on one face of a metal, it went from 0.8 to 1.9 N/m with the mesh and the thickness.", "The cut leaves half of one plane on each side, and a face that ends in a whole plane can have very different values.", "The cut breaks 17.1 Au–In (2.82 to 2.97 Å), 8.5 Au–Au (2.79 Å), 4.3 In–In (3.65 Å) and 4.3 Pd–Au (2.91 Å) bonds per nm², for the two new faces together.", "The slab is bare and stoichiometric. A learned potential (PET-OMat) chose its cut and starting positions, from which r²SCAN relaxed it. A reconstruction may have been missed, and no other thickness was tried.", "The values leave out spin–orbit coupling."], "structure": {"cell": {"a": 7.721, "b": 8.688, "c": 4.032}, "sites": [["Pd", "2a", 0, 0, 0], ["Au", "4e", 0.25, 0.25, 0], ["Au", "4j", 0, 0.2531, 0.5], ["In", "4h", 0.2633, 0, 0.5]], "relaxed_in": "r²SCAN", "starting_structure": "a calculated one from the Alexandria database", "slab": {"atoms": 42, "thickness_A": 17.3, "surface_cell": {"a": 7.07, "b": 7.07, "gamma": 69.5}}}, "values": {"surface_energy_J_per_m2": 0.87, "work_function_eV": 4.51, "tensile_surface_stress_averaged_over_directions_N_per_m": 1.2, "outer_atoms_move_out_from_slab_middle_A": {"Au": -0.39}}, "ground_state": {"method": "r²SCAN", "program": "dft", "energy_above_hull_meV_per_atom": 19, "magnetic_order": "none"}, "notes_on_the_results": {"notes": ["Another cut of this face gives 0.9 J/m², as the mean of its two sides."]}, "run_times": {"this_property": ["The learned potential PET-OMat, first guess at the structure, which DFT may not use (7 atoms): 10 s on 4 vCPUs (AMD EPYC).", "The learned potential PET-OMat, screening and relaxations of candidate slabs, 3 runs (at most 112 atoms): from 37 s (1 face) to 2.5 min (12 faces) on 16 vCPUs, summing to 4.0 min.", "r²SCAN relaxation in a fixed cell, 5 runs (cell with vacuum): from 43 s (21 atoms, 63 k-points, 5 steps) to 1.8 min (28 atoms, 45 k-points, 5 steps) on 16 vCPUs, summing to 6.3 min.", "r²SCAN single point, 10 runs: from 17 s (7 atoms, 1,470 k-points) to 91 s (56 atoms, 56 k-points, cell with vacuum) on 16 vCPUs (AMD EPYC), summing to 7.3 min.", "Together these used 4.7 vCPU-hours.", "These runs were for 5 cuts of its faces together."]}}